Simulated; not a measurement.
{"formula": "CoGeSe", "space_group": "P2_1", "property": "band gap", "method": {"name": "HSE06, without phonons or spin–orbit coupling, but for the values that name the coupling", "program": "dft", "known_error": "In our tests on eight compounds of Cr, Fe, Co or Ni without moments, HSE06's gap was always wider than the measured one, by 0.5 to 2.3 eV, about as much as it lay above plain r²SCAN's."}, "notes": ["If this gap lies between the filled and the empty d levels of Co, HSE06 may overstate it, since in pyrite it sets such levels over 1 eV farther apart than GW does (Zhang and Jiang, 2021, Front. Chem. 9, 747972).", "HSE06's band edges were sought on its k-mesh, at points where the ground state's bands lie at or near their edges, and where its own levels pointed to a narrower gap. So a place that symmetry doesn't fix is usually taken from those bands, and is only rough.", "Coordinates of k are in the reciprocal axes of the conventional cell.", "The remaining notes are on the crystal's structure and ground state.", "r²SCAN puts the magnetic metals Cr, Fe and Co too low in energy beside many of their compounds, so this crystal's energy above the hull may be too high."], "structure": {"cell": {"a": 5.957, "b": 5.869, "c": 6.01, "beta": 115.68}, "sites": [["Ge", "2a", 0.149, 0, 0.1222], ["Ge", "2a", 0.3504, 0.4962, 0.4219], ["Co", "2a", 0.2648, 0.1436, 0.5423], ["Co", "2a", 0.2815, 0.6426, 0.0326], ["Se", "2a", 0.1512, 0.7667, 0.6195], ["Se", "2a", 0.3395, 0.2706, 0.9265]], "relaxed_in": "r²SCAN", "starting_structure": "a guess, made by putting other elements into a known structure and scaling its cell"}, "values": {"band_gap_eV": 0.82, "gap_type": "indirect", "valence_top_at": "near k = (0.38, 0, 0.16)", "conduction_bottom_at": "near k = (0.45, 0.03, −0.06)", "least_direct_gap_eV": 0.87, "least_direct_gap_at": "near k = (0.42, 0, 0.04)", "band_gap_with_spin_orbit_eV": 0.81}, "ground_state": {"method": "r²SCAN", "program": "dft", "energy_above_hull_meV_per_atom": 56, "band_gap_eV": 0.4, "magnetic_order": "none"}, "notes_on_the_results": {"notes": ["At their nearest, the two edges' k-points lie 0.19 Å⁻¹ apart.", "The gap with spin–orbit coupling is HSE06's, less the 0.01 eV that the coupling takes from the gap in r²SCAN on this structure.", "The remaining notes are on the crystal's structure and ground state.", "Another structure of this formula, one built by analogy in space group Pbca, lies 11 meV per atom below the crystal."]}, "run_times": {"this_property": ["HSE06 single point with band energies (12 atoms, 96 k-points, bands at 13 k-points): 1.7 min on 16 vCPUs (AMD EPYC).", "HSE06 single point (12 atoms, 96 k-points): 2.6 min on 16 vCPUs (AMD EPYC).", "r²SCAN+SOC single point with band energies (12 atoms, 96 k-points, with a search for the band edges over many further k-points): 86 s on 16 vCPUs (AMD EPYC).", "Together these used 93 vCPU-minutes.", "Of these, the runs added for a study of the band edges with spin–orbit coupling (methods run: r²SCAN+SOC) used 23 vCPU-minutes.", "A calculation may also rest on runs that weren't added for it."]}}